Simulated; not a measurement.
{"material": "amorphous Si₇₃Y₁₅Al₁₂ oxynitride with 35% N", "family": "silicate, aluminate and oxynitride glasses", "design": {"Al": 12, "Mg": 0, "Sr": 0, "La": 0, "Y": 15, "Sc": 0, "Ta": 0, "Ti": 0, "nitrogen": 35}, "nominal_atomic_percent": {"Si": 28.21, "Y": 5.8, "Al": 4.64, "O": 39.88, "N": 21.47}, "method": "A learned potential (a NEP fitted to r²SCAN) cooled 16 melts of about 401 atoms from 4065 K at 7 K/ps in LAMMPS. Anions were kept from pairing in the melts, and any percentage of N in the name is of the anions. The densities and neighbours are the potential's, at 300 K, over the 16 that stayed amorphous. The mean coordination counts the anions around a cation, which lie within 2.4 Å of Al, 2.1 Å of Si and 3 Å of Y, or 0.1 Å more for nitrogen. The neighbours are counted in the same way. The rest are means over small cells, which the potential quenched faster. r²SCAN in the DFT code relaxed the atoms without spin, in a cell whose volume the potential had set, and HSE06 was run on the result. A gap lies between a cell's highest filled and lowest empty levels at Γ, so tail and defect states count. The formation energy is from the elements' crystals and O₂ and N₂ molecules, with no correction. The quench is many orders of magnitude faster than any real melt's, and the glass has no hydrogen or pores, so a deposited film may be denser or lighter. This composition may crystallise, unmix or lose nitrogen when it is really melted.", "check_against_measurements": {"summary": "This method's density was compared with 56 measurements on bulk silicate, aluminate and oxynitride glasses, of which 23 were new after the potential's last refit. It was 4% low on average and 11% low at worst, in the only glass with Ta, and a change between two glasses was off by 3.7% (root mean square). Only one glass had Ti, and every one with nitrogen also had Mg, Sr, Sc, Y or La. The number density is the same quantity over the known mean mass, so it has the same errors. No deposited film was compared, and nor was any gap, formation energy or coordination number.", "properties": {"density": {"bar": "met", "least_change_taken_as_resolved": "8%"}, "number density": {"bar": "met", "least_change_taken_as_resolved": "8%"}}}, "density_g_per_cm3": {"mean": 3.1, "standard_error": 0.01}, "atoms_per_nm3": {"mean": 78.691, "standard_error": 0.24}, "mean_coordination": {"mean": 4.384, "standard_error": 0.009}, "formation_energy_ev_per_atom": {"mean": -2.345, "standard_error": 0.014}, "r2scan_gap_ev": {"mean": 3.602, "standard_error": 0.093}, "hse06_gap_ev": {"mean": 4.55, "standard_error": 0.096}, "each_glass_density_g_per_cm3": [3.089, 3.114, 3.107, 3.044, 3.063, 3.1, 3.144, 3.169, 3.096, 3.152, 3.022, 3.135, 3.109, 3.098, 3.079, 3.071], "neighbours": {"Al": {"O": {"number": 2.748, "distance_angstrom": 1.806}, "N": {"number": 1.43, "distance_angstrom": 1.9}}, "Si": {"O": {"number": 2.167, "distance_angstrom": 1.649}, "N": {"number": 1.839, "distance_angstrom": 1.731}}, "Y": {"O": {"number": 4.535, "distance_angstrom": 2.389}, "N": {"number": 1.852, "distance_angstrom": 2.494}}}, "small_cells": {"asked": 6, "relaxed": 6, "with_hse06": 6, "whose_relaxation_ended_early": 0, "with_crystalline_order": 0}, "run_times": ["a learned potential's quench at 7 K/ps in LAMMPS, 4 melts to a run, 4 runs (401 atoms): 5,337 to 6,026 s each on 4 vCPUs (AMD EPYC).", "a learned potential's quench of 6 small cells in LAMMPS (80 atoms): 319 s on 4 vCPUs (AMD EPYC).", "r²SCAN relaxation, 6 runs (80 to 83 atoms): 37 to 76 s each on 16 vCPUs (AMD EPYC, Intel Xeon).", "r²SCAN single point, 6 runs (80 to 83 atoms): 7 to 17 s each on 16 vCPUs (Intel Xeon).", "HSE06 single point, 6 runs (80 to 83 atoms): 14 to 36 s each on 16 vCPUs (AMD EPYC, Intel Xeon)."]}